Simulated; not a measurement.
{"formula": "Na2In2ZrS6", "space_group": "C2/m", "property": "refractive index and optical absorption", "method": {"name": "r²SCAN by independent particles, moved to HSE06's gap, without excitons, local fields, phonons or spin–orbit coupling", "program": "dft", "known_error": "In our tests on 54 crystals with direct gaps over 1.2 eV, it missed the refractive index measured below the gap by 3% on average, while Abbe numbers were about a quarter too high, and absorption near the edge was often only half the measured."}, "notes": ["The onsets share the error of HSE06's gap. In our tests on 150 semiconductors to which it gave 1 to 4 eV, HSE06 missed the measured gap by 0.3 eV on average, and was up to about 1 eV too narrow in ionic ones.", "Coordinates of k are in the reciprocal axes of the conventional cell.", "The remaining notes are on the crystal's structure and ground state.", "The gap in r²SCAN is typically 20 to 30% too narrow, by our tests."], "structure": {"cell": {"a": 6.574, "b": 11.252, "c": 7.114, "beta": 108.45}, "sites": [["Na", "4g", 0, 0.1691, 0], ["In", "4h", 0, 0.3319, 0.5], ["Zr", "2c", 0, 0, 0.5], ["S", "4i", 0.2544, 0, 0.2863], ["S", "8j", 0.2362, 0.1647, 0.7187]], "relaxed_in": "r²SCAN", "starting_structure": "a calculated one from the Alexandria database"}, "values": {"refractive_index_at_long_wavelengths": 2.45, "electronic_permittivity": 6.01, "refractive_index_at_589_nm": 2.71, "refractive_index_at_589_nm_by_polarisation": {"perpendicular to the ab plane": 2.41, "along a": 2.83, "along b": 2.86}, "birefringence_at_long_wavelengths": 0.264, "birefringence_at_589_nm": 0.452, "abbe_number": null, "onset_of_direct_absorption_at_1_per_μm_eV": 2.42, "onset_above_band_gap_eV": 0.22, "onset_of_direct_absorption_at_10_per_μm_eV": 2.64, "direct_absorption_at_589_nm_per_μm": 0, "efficiency_of_an_ideal_solar_cell_0.5_μm_thick_by_direct_absorption_percent": 12.7}, "ground_state": {"method": "r²SCAN", "program": "dft", "energy_above_hull_meV_per_atom": 29, "magnetic_order": "none"}, "notes_on_the_results": {"notes": ["Every transition is moved up by 0.55 eV, which makes the least direct gap 2.25 eV, as in HSE06. The band gap in HSE06 is 2.19 eV, and without phonons nothing is absorbed between the two.", "The transition across r²SCAN's least direct gap, at the zone-boundary point k = (0, 1, 0), is forbidden or nearly so: its Kane energy 2|p|²/m is under 0.01 eV. The first transition at that point whose mean Kane energy is 1 eV or more lies 1.42 eV higher.", "Some polarisation reaches 1 per μm at 2.40 eV, and at 2.60 eV all of them do, a spread of 0.21 eV. The first polarisation lies along b and the last nearly perpendicular to the ab plane, 90° apart.", "Up to 9 eV, the mean ε₂, smoothed by 0.1 eV, has peaks of 3.6 at 2.9 eV, 5.2 at 4.1 eV and 9.3 at 6.1 eV.", "The mean index rises by 0.4488 from 656 to 486 nm, for an Abbe number of 3.8, which doesn't count, since the crystal absorbs at or near those wavelengths.", "Sunlight (AM1.5G) offers 10.8 mA/cm² above the band gap of 2.19 eV, of which a film 500 nm thick on a mirror, with no reflection at its front, absorbs 7.3 by direct transitions. With only the radiative loss of a perfect absorber with that gap, a film's efficiency would be 12.7%."]}, "run_times": {"this_property": ["HSE06 single point with band energies (11 atoms, 36 k-points, bands at 7 k-points): 26 s on 16 vCPUs (Intel Xeon).", "r²SCAN single point with independent-particle optics (11 atoms, 84 k-points, 98 bands, k·p interpolation between the k-points): 91 s on 4 vCPUs (Intel Xeon).", "r²SCAN single point with independent-particle optics (11 atoms, 84 k-points, 1 k-point for the optics, 24 empty bands): 29 s on 4 vCPUs (Intel Xeon).", "Together these used 15 vCPU-minutes."]}}